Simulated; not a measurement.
{"step": "RuCl4* + Al* → RuCl3* + AlCl*", "covered_by": "Al*, 16 in the cell, or 14.9 a nm²", "face": "RuAl(100)", "about": "Part of a network of reactions for the thermal atomic layer deposition of RuAl on itself. The slab was cut from the crystal at rev-vdW-DF2's lattice (a = 2.993 Å), and is 8.8 Å thick, with its lowest 57% of atoms held and Al outermost. In rev-vdW-DF2 it had the lowest surface energy of 8 endings of 5 low-index faces that aren't polar, each in its smallest cell, at chemical potentials midway between those of the film's equilibria with its two neighbouring solids. In rev-vdW-DF2's tests of this slab with Cl, CO and an adatom, a finer k-mesh than the energies' moved an energy of adsorption by up to 0.02 eV (0.9%), a wider cell (where the site was the same) by 0.02 eV (0.9%), and more held layers by 0.02 eV (1.2%), where the percentages are of those energies' mean size.", "method": "Plane-wave PAW DFT in our DFT code. rev-vdW-DF2 made the structures and vibrations, from starts that learned potentials proposed, and r²SCAN+rVV10, optB88-vdW and RPBE are single points on those structures. optB88-vdW is close kin to rev-vdW-DF2, so their agreement shows little. RPBE has no dispersion, so it binds large fragments too weakly, to the slab and to each other. A star marks what is adsorbed. Energies are electronic, with no zero-point energy unless they say so. PET-MAD ran with D3 dispersion. The slab is Al48Ru36, with its lowest 48 atoms held, in a cell of 1.07 nm² by 27.5 Å, with a dipole correction. Its k-mesh is 2×2 shifted for structures and 3×3 for energies, which are extrapolated from a Gaussian smearing of 0.2 eV. Each energy had a search for lower electronic states. rev-vdW-DF2's also tested for a magnet, and the other methods have spin only where it found one. In a bond or a structure the slab's atoms are marked (s) and the layer's (l), and z is from the slab's highest atom under the layer alone. Atoms count as bonded within 1.22 times the sum of their covalent radii plus 0.1 Å, and hollows of different stacking aren't told apart. Wavenumbers are with the slab held still, so by the reduced mass the stretch of a bond to one of its atoms is too low, by up to about half where that atom is much the lighter. The layer is held still too, so the stretch of a heavy atom's bond to one of its light atoms can be several times too low. The layer serves as the surface. Its atoms stay near their places in the lowest arrangement found in which all touch the slab, and none of the slab's moves by over about 1.8 Å. Each energy is taken against that layer alone. Whatever the equation names is added to the whole layer. Whether such a layer would form, or last at a process's temperature, isn't tested here. Each reactant and product is at its lowest found, in a cell of its own with the whole layer.", "the_layer_alone_in_rev-vdW-DF2": {"copies_by_their_bonds": {"Al to 4 Al and 1 Ru": 8, "Al to 4 Al": 4, "no bond to the slab": 4}, "contacts_of_bonding_length_between_copies": {"Al–Al": 40}}, "search": "The learned potential PET-MAD began 36 scans and 80 guesses with the bonds half made, and refined the lowest. DFT tried 2 of its lowest paths, and a lower one may exist. Moves between sites are taken to be faster than the step.", "known_errors": ["Against 15 barriers of small molecules on Ru, Rh, Ir and NiAl, derived from measurements (three are those of functionals that match molecular beams, one of them RPBE), the mean absolute error was 0.41 eV (46% of the mean size) in rev-vdW-DF2, 0.50 (55%) in r²SCAN+rVV10, 0.35 (39%) in optB88-vdW and 0.16 (18%) in RPBE. On average rev-vdW-DF2 put the 7 from the gas 0.56 eV (77%) too low, the 5 splittings on the surface 0.29 eV (31%) too low and the 3 recombinations 0.28 eV (22%) too high. In rev-vdW-DF2, 29 differences between them of over 0.2 eV (0.87 on average) were 58% off, and 86% had the right sign. So rev-vdW-DF2 missed our pass mark (0.2 eV and 25%, with differences under 50% off and 85% right in sign). RPBE met it. Trends between faces are barely tested. No measured case had a halogen, a precursor or a large ligand, or was on Mo or a silicide.", "In all 26 whole reactions that were checked against tabulated enthalpies (of metal halides, carbonyls and RuO₄), all four methods put the way from the gaseous precursor to the film too far uphill, by a mean 1.6 to 1.9 eV a molecule (47% to 57% of the mean size). Their spread doesn't show this error, and how it's shared among the steps is unknown.", "That check is of clean faces. Among spectators only two values were checked, water's binding among O on Ru and CO's barrier to burning among O on Rh (with 0.44 of a layer, against the measured 0.5), and the mean absolute error was 0.18 eV (20% of the mean size) in rev-vdW-DF2, 0.33 (37%) in r²SCAN+rVV10, 0.18 (21%) in optB88-vdW and 0.27 (30%) in RPBE. These are too few for a pass.", "A lower arrangement may exist. A fragment that is no step's reactant has seldom had such a start.", "Of 161 random states and tops on covered faces, a search twice as long from another seed found one lower by over 0.1 eV for 29 (18%), by 1.12 eV at most, and only a higher one for 25. It found one for 1 of the 2 that had none.", "In 14 random cases with no spin in the narrower cells, VASP's r²SCAN+rVV10 gave the saddles' heights over their two ends within 0.008 eV of this program's on average (1.0% of their mean size), and 0.04 eV at worst."], "outcome": "On the lowest proposed path DFT couldn't converge this step's saddle, so the barrier is only an estimate, which may be too high or too low. The top is no stationary point: DFT relaxed it with its reacting coordinates held where PET-MAD's path was highest, and with springs on any other bond within the adsorbate that was about to part. Its distances from the slab were held too, as a first relaxation slid away from that point or was otherwise unsound. ", "top_above_the_reactants_eV": {"clean": {"rev-vdW-DF2": 0.4, "r²SCAN+rVV10": 0.53, "optB88-vdW": 0.37, "RPBE": 0.61}}, "in_rev-vdW-DF2": {"apart": {"RuCl4*": "Ru to 3 Al; Cl to 1 Al (×4)", "Al*": "Al to 5 Al"}, "at_the_top": {"bonds_to_the_slab_Å": {"Ru1–Al(l)": [2.47, 2.66, 2.74, 2.92], "Cl2–Al(l)": [2.21], "Cl3–Al(l)": [2.23], "Cl5–Al(l)": [2.49, 2.67], "Al6–Al(l)": [2.66, 2.67, 2.67, 2.75, 2.95]}, "own_bonds_Å": {"Ru1–Cl2": 2.44, "Ru1–Cl3": 2.7, "Ru1–Cl4": 2.56, "Ru1–Cl5": 2.4, "Cl4–Al6": 2.35}, "bader_charge_e": -2.96, "bader_charges_e": {"Ru1": -0.58, "Cl2": -0.7, "Cl3": -0.73, "Cl4": -0.72, "Cl5": -0.71, "Al6": 0.5}, "work_function_eV": {"the_layer_alone": 4.3, "with_it": 4.94}, "wavenumbers_cm-1": "45i 30 49 69 84 109 123 135 139 147 173 194 205 220 245 258 278 297"}}, "notes": ["The equation's Al* is a further atom on the whole layer, which is often bound more weakly than the layer's own, and its coverage isn't the layer's. Handing the same piece to the layer's own atoms is another step, the plain splitting.", "Past the top further bonds part, to give RuCl2* + AlCl* + Cl*, so the path doesn't end at the equation's products."], "doubts": ["Some of these results are doubtful; see the notes after them."], "notes_on_the_results": {"doubts": ["In rev-vdW-DF2 2 of 5 starts of RuCl4* didn't stay as they were. The lowest of those became RuCl2* + 2 Cl*, 2.76 eV below the given state, which may be short-lived.", "The layer itself may not last. In rev-vdW-DF2 a structure of it in which a copy rose out of contact with the slab lay 0.46 eV lower, and was set aside.", "On the clean face, past the top the new bond has formed, but the products are still joined. DFT didn't follow the rest of the way, so the barrier may be too low."]}, "run_times": ["a search for a fragment's layers with the learned potential PET-MAD (108 atoms): 731 s on 16 vCPUs (AMD EPYC).", "anneals by molecular dynamics, and relaxations with a learned potential, and not DFT (100 atoms): 118 s on one shared H100.", "relaxations with a learned potential, and not DFT (100 atoms): 1 s on one shared H100.", "rev-vdW-DF2 relaxation of a slab in our DFT code, 5 runs (100 atoms): 37 to 77 s each on 16 vCPUs (AMD EPYC).", "rev-vdW-DF2 single point on a slab in our DFT code, with a search for lower electronic states, 4 runs (100 to 106 atoms): 85 to 340 s each on 16 vCPUs (AMD EPYC, Intel Xeon).", "a search for a fragment's poses with the learned potential PET-MAD (105 atoms): 1,498 s on 16 vCPUs (Intel Xeon).", "a search for a step's saddles with the learned potential PET-MAD (106 atoms): 3,414 s on 16 vCPUs (Intel Xeon).", "rev-vdW-DF2 search for a saddle and its ends in our DFT code, with the learned potential PET-MAD choosing the steps, 2 runs (106 atoms): 5,534 to 5,604 s each on 16 vCPUs (Intel Xeon).", "r²SCAN+rVV10 single point on a slab in our DFT code, with a search for lower electronic states, 2 runs (100 to 106 atoms): 182 to 221 s each on 16 vCPUs (Intel Xeon).", "optB88-vdW single point on a slab in our DFT code, with a search for lower electronic states, 2 runs (100 to 106 atoms): 37 to 74 s each on 16 vCPUs (AMD EPYC).", "RPBE single point on a slab in our DFT code, with a search for lower electronic states, 2 runs (100 to 106 atoms): 54 to 67 s each on 16 vCPUs (Intel Xeon).", "rev-vdW-DF2 relaxation of a held top in our DFT code, with the learned potential PET-MAD choosing the steps (106 atoms): 79 s on 16 vCPUs (AMD EPYC).", "rev-vdW-DF2 force constants of an adsorbate by finite differences in our DFT code (106 atoms): 1,723 s on 16 vCPUs (Intel Xeon)."]}